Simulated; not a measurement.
{"formula": "Sc2TiGaC", "space_group": "P4/mmm", "property": "plasma frequency and Fermi velocity", "method": {"name": "r²SCAN", "program": "The DFT code and BoltzTraP2 26.3.1", "known_error": "In our tests on 28 metals, its plasma frequencies missed the measured ones by 13% in the median and were mostly too high, most of all in the magnets Fe and FeSn, at 1.7 and 2.6 times the measured."}, "notes": ["BoltzTraP2 interpolated the bands from 231 irreducible k-points. The sums over the Fermi surface are at 300 K, without spin–orbit coupling. The plasma frequency is Drude's, unscreened. All electrons are taken to have one mean free path λ, which isn't calculated. Correlations that make electrons heavier are left out."], "structure": {"cell": {"a": 4.432, "c": 4.206}, "sites": [["Sc", "2e", 0, 0.5, 0.5], ["Ti", "1a", 0, 0, 0], ["Ga", "1c", 0.5, 0.5, 0], ["C", "1b", 0, 0, 0.5]], "relaxed_in": "r²SCAN", "starting_structure": "a calculated one from the Alexandria database"}, "values": {"plasma_frequency_eV": 2.95, "rms_fermi_velocity_1e5_m_per_s": 3.5, "resistivity_times_mean_free_path_1e-16_ohm_m2": 19.9, "lowest_plasma_frequency_eV": 2.82, "highest_plasma_frequency_eV": 3.2, "resistivity_times_mean_free_path_along_best_axis_1e-16_ohm_m2": 17.3, "resistivity_times_mean_free_path_along_worst_axis_1e-16_ohm_m2": 21.5}, "ground_state": {"method": "r²SCAN", "program": "dft", "energy_above_hull_meV_per_atom": 52, "magnetic_order": "none"}, "notes_on_the_results": {"notes": ["The plasma frequency is 2.82 eV in the ab plane and 3.20 along c, with a root mean square of 2.95. On their own k-mesh, these sums have 0.45 states per eV and atom at the Fermi level.", "The resistivity times λ is 21.5 × 10⁻¹⁶ Ω m² in the ab plane and 17.3 along c, with a harmonic mean of 19.9."]}, "run_times": {"this_property": ["r²SCAN single point with band energies, 3 runs (5 atoms, 588 k-points): from 10 s (bands at 100 k-points) to 16 s (bands at 320 k-points) on 4 vCPUs (AMD EPYC), summing to 40 s.", "BoltzTraP2, band interpolation and Boltzmann transport, 2 runs (5 atoms, 2 bands): 3 s (100 irreducible k-points) and 3 s (231 irreducible k-points) on 4 vCPUs (Intel Xeon).", "Together these used 3.1 vCPU-minutes."]}}